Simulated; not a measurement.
{"formula": "Sr3SiO", "space_group": "Pnma", "property": "surface energy and band edges", "of": {"face": "(0 0 1)", "termination": "2 Sr, with Sr at 1.19 Å beneath it as cut"}, "method": {"name": "r²SCAN+rVV10 on a slab, with HSE06 for the band edges that are marked so", "program": "dft", "known_error": "In our tests on ten faces, ionisation energies were on average 0.4 eV off in HSE06 and 0.8 in r²SCAN, and up to 1.1 and 1.7 too low (MgO), and seven faces' affinities 0.3 and 0.4 eV off on average, and up to 0.9 and 1.2; the surface energy is untested."}, "notes": ["The band edges are the crystal's own, and leave out the face's states in the gap.", "The cut breaks 8.4 Sr–Si (3.19 to 3.47 Å) and 5.6 Sr–O (2.54 Å) bonds per nm², besides 2.8 Sr–Si (3.92 Å) contacts, for the two new faces together.", "The slab is bare and stoichiometric. A learned potential (PET-OMat) chose its cut and starting positions, from which r²SCAN+rVV10 relaxed it, with its middle held. A reconstruction may have been missed."], "caution": "The crystal's structure or ground state is in some doubt; see the notes after the results.", "structure": {"cell": {"a": 7.099, "b": 10.044, "c": 7.103}, "sites": [["Sr", "4c", 0.0069, 0.25, 0.0559], ["Sr", "8d", 0.2235, 0.0289, 0.7233], ["Si", "4c", 0.4811, 0.25, -0.004], ["O", "4a", 0, 0, 0]], "relaxed_in": "r²SCAN+rVV10", "starting_structure": "a measured one from the Crystallography Open Database", "slab": {"atoms": 60, "thickness_A": 21.3, "surface_cell": {"a": 7.1, "b": 10.04, "gamma": 90.0}}}, "values": {"surface_energy_J_per_m2": 0.78, "ionisation_energy_eV": 1.89, "electron_affinity_eV": 1.41, "ionisation_energy_hse06_eV": 1.82, "electron_affinity_hse06_eV": 1.12, "gap_at_face_eV": 0.18, "empty_surface_states_below_conduction_bottom_eV": 0.3, "tensile_surface_stress_averaged_over_directions_N_per_m": 0.8, "outer_atoms_move_out_from_slab_middle_A": {"Sr": -0.28}}, "ground_state": {"method": "r²SCAN+rVV10", "program": "dft", "energy_above_hull_meV_per_atom": 0, "magnetic_order": "none"}, "notes_on_the_results": {"notes": ["The remaining notes are on the crystal's structure and ground state.", "In r²SCAN+rVV10, a gap as narrow as this crystal's is often half the real one, or less."]}, "run_times": {"this_property": ["The learned potential PET-OMat, first guess at the structure, which DFT may not use (20 atoms): 10 s on 4 vCPUs (AMD EPYC).", "The learned potential PET-OMat, screening and relaxations of candidate slabs, 3 runs (at most 128 atoms): from 53 s (1 face) to 4.7 min (12 faces) on 16 vCPUs (Intel Xeon), summing to 6.4 min.", "r²SCAN+rVV10 relaxation in a fixed cell, 6 runs (cell with vacuum): from 3.8 min (40 atoms, 12 k-points, 7 steps) to 28 min (80 atoms, 18 k-points, 3 steps) on 16 vCPUs (AMD EPYC), summing to 71 min.", "r²SCAN+rVV10 relaxation in a fixed cell (120 atoms, 18 k-points, cell with vacuum, 8 steps): 82 min on 32 vCPUs (AMD EPYC).", "r²SCAN+rVV10 single point, 17 runs: from 7 s (20 atoms, 60 k-points) to 20 min (80 atoms, 32 k-points, cell with vacuum) on 16 vCPUs (AMD EPYC), summing to 47 min.", "r²SCAN+rVV10 single point, 2 runs (120 atoms, 32 k-points, cell with vacuum): 25 to 26 min each on 32 vCPUs (AMD EPYC).", "r²SCAN+rVV10 single point with band energies, 2 runs (60 atoms, 12 k-points, bands at 14 k-points, cell with vacuum): 4.3 to 5.0 min each on 16 vCPUs (AMD EPYC).", "r²SCAN+rVV10 single point with band energies (20 atoms, 32 k-points, bands at 1 k-point): 17 s on 4 vCPUs (AMD EPYC).", "HSE06 single point, 2 runs: 54 s (20 atoms, 32 k-points) and 91 min (80 atoms, 6 k-points, cell with vacuum) on 32 vCPUs (AMD EPYC).", "HSE06 single point, 2 runs (40 atoms, 6 k-points, cell with vacuum): 14 to 18 min each on 16 vCPUs (AMD EPYC).", "Together these used 165 vCPU-hours.", "These runs were for 4 cuts of its faces together."]}}